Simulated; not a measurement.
{"formula": "Ba3PtSb2", "space_group": "Pnma", "property": "orbital make-up of the electronic states", "method": {"name": "r²SCAN+rVV10, with Löwdin's projections of the states", "program": "our DFT code", "known_error": "In our tests on 61 crystals, our DFT code and VASP agreed within 0.05 eV on a centre and 1 point on a share nine times in ten, but another choice of orbitals often changes a share by 10 to 60% of itself, and typically moves a centre by 0.1 eV, or by 0.3 for an early metal's d and 0.7 for a metal's p."}, "notes": ["Our DFT code projects the states on free atoms' orbitals, made orthogonal by Löwdin's method, and our own script averages over energy, so counts and shares are approximate.", "A shell's centre is the mean energy of the middle 80% of its filled states, over all its element's atoms, and its marks are the means around their 10% and 90% points. Its count includes its share of the bonds, so a formally empty shell has one too.", "Energies are from the valence-band top, and states are counted down to −12 eV, or −17 for Ba 5p, Sb 5s and Sb 5p. A shell may have gaps between its marks, so its centre is a mean and needn't be a level. Weight in a distant band can pull a mark far out, and the centre too.", "The shares of the highest filled and the lowest empty state are means over any states that are degenerate with them. Those within 0.3 eV can differ, since a flatter band nearby can outweigh that state.", "The rest of the states lies in shells that aren't named, such as most elements' outer s, or in no orbital, as between the atoms. Most metals' empty p shells aren't projected on, so their neighbours' counts and shares take in part of that weight.", "The empty d shell of Ba is projected on for the shares, and not for the counts.", "The d shell of Ba is wide enough to take in part of the neighbours' states, so its weight in the filled states can be too high.", "These states are calculated without spin–orbit coupling, which would split Ba 5p, Pt 5d and Sb 5p.", "The remaining notes are on the crystal's structure and ground state.", "Without spin–orbit coupling, a narrow gap in r²SCAN+rVV10 of a compound of Sb, Te, Hg or Tl can be too wide as well as too narrow."], "caution": "The crystal's structure or ground state is in some doubt; see the notes after the results.", "structure": {"cell": {"a": 13.491, "b": 4.861, "c": 12.972}, "sites": [["Ba", "4c", 0.0565, 0.25, 0.1203], ["Ba", "4c", 0.2235, 0.25, 0.796], ["Ba", "4c", 0.3855, 0.25, 0.0504], ["Pt", "4c", 0.1193, 0.25, 0.3608], ["Sb", "4c", 0.2952, 0.25, 0.4862], ["Sb", "4c", 0.4765, 0.25, 0.8078]], "relaxed_in": "r²SCAN+rVV10", "starting_structure": "a calculated one from the Alexandria database"}, "values": {"filled_shells": {"Ba 5p": {"electrons_per_atom": 6.0, "centre_eV": -13.82, "lower_mark_eV": -14.1, "upper_mark_eV": -13.4}, "Pt 5d": {"electrons_per_atom": 9.4, "centre_eV": -2.64, "lower_mark_eV": -3.4, "upper_mark_eV": -1.1}, "Sb 5s": {"electrons_per_atom": 1.8, "centre_eV": -8.78, "lower_mark_eV": -9.5, "upper_mark_eV": -7.2}, "Sb 5p": {"electrons_per_atom": 4.6, "centre_eV": -1.89, "lower_mark_eV": -3.9, "upper_mark_eV": -0.7}}, "shares_within_0.3_eV_of_the_valence_band_top_percent": {"Sb 5p": 43, "Ba 5d": 29, "Pt 5d": 23, "the rest": 5}, "shares_within_0.3_eV_of_the_conduction_band_bottom_percent": {"Ba 5d": 63, "Sb 5p": 10, "Pt 5d": 5, "Sb 5s": 1, "the rest": 21}, "shares_of_the_highest_filled_state_percent": {"Sb 5p": 45, "Ba 5d": 28, "Pt 5d": 23, "the rest": 4}, "shares_of_the_lowest_empty_state_percent": {"Ba 5d": 64, "Pt 5d": 3, "Sb 5p": 3, "Sb 5s": 1, "the rest": 30}}, "ground_state": {"method": "r²SCAN+rVV10", "program": "our DFT code", "energy_above_hull_meV_per_atom": 25, "magnetic_order": "none"}, "notes_on_the_results": {"notes": ["The highest energy at which Ba 5p holds most of the states is −13.45 eV, and the next band begins 3.95 eV above that.", "The remaining notes are on the crystal's structure and ground state.", "The ground state's band edges weren't searched for again with spin–orbit coupling, so its gap with that may be too wide."]}, "run_times": {"this_property": ["Our DFT code, r²SCAN+rVV10 single point with density of states, 2 runs (24 atoms, 54 k-points, 300-point k-mesh for the density of states): 2.7 to 3.1 min each on 16 vCPUs (Intel Xeon).", "Of these, the runs added for the analysis of the shells (methods run: r²SCAN+rVV10) used 50 vCPU-minutes.", "Of these, the runs added for the analysis of the band edges (methods run: r²SCAN+rVV10) used 43 vCPU-minutes.", "A calculation may also rest on runs that weren't added for it."]}}